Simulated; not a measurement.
{"formula": "LuCoC2", "space_group": "Amm2", "property": "sound speeds, the Debye temperature, and rough estimates of the thermal conductivity", "method": {"name": "Christoffel's equation for sound, starting from the crystal as relaxed in BEEF-vdW", "program": "VASP 6.6.1", "run_in": "BEEF-vdW", "by_quantity": ["Debye temperature, longitudinal speed of sound, transverse speed of sound: BEEF-vdW, from the elastic constants"], "in_general": "The elastic constants, from strained cells in the ground state's own method, give the speeds and the Debye temperature. Cahill's model gives the conductivity of a glass, and Slack's formula a rough one for the crystal, with no scattering calculated and the anharmonicity guessed from Poisson's ratio. In our test on 51 measured crystals, with r²SCAN's elastic constants, Slack's was typically off by a factor of 2.6, either way. The ground state's own program gives the stresses. Our own scripts fit the elastic constants to them, and apply the published formulas."}, "values": {"longitudinal_sound_speed_of_a_polycrystal_in_km/s": 5.66, "shear_sound_speed_of_a_polycrystal_in_km/s": 3.23, "Debye_mean_of_the_sound_speeds_in_km/s": 3.55, "highest_sound_speed_in_any_direction_in_km/s": 6.69, "lowest_sound_speed_in_any_direction_in_km/s": 2.97, "acoustic_impedance_of_a_polycrystal_in_MRayl": 52.4, "Debye_temperature_from_the_elastic_constants_in_K": 468, "least_lattice_thermal_conductivity_at_300_K_by_Cahill's_model_in_W/(m_K)": 1.13, "lattice_thermal_conductivity_at_300_K_by_Slack's_formula_in_W/(m_K)": null}, "structure": {"cell": {"a": 3.45, "b": 4.484, "c": 5.987}, "sites": [["Lu", "2a", 0, 0, 0], ["Co", "2b", 0.5, 0, 0.3814], ["C", "4e", 0.5, 0.1533, 0.6922]], "relaxed_in": "BEEF-vdW", "starting_structure": "a calculated one from the Materials Project"}, "notes_on_the_results": {"notes": ["Sound, from the elastic constants by VASP's BEEF-vdW: in a polycrystal 5.66 km/s lengthwise and 3.23 in shear, from a bulk modulus of 168 GPa, a shear modulus of 96.6 GPa and a density of 9.25 g/cm³. Its acoustic impedance is 52.4 MRayl.", "The three waves' speeds in km/s are 4.78, 2.98 and 2.97 along a; 6.62, 3.77 and 2.98 along b; 5.95, 3.77 and 2.97 along c. Over all directions they range from 2.97 to 6.69.", "Debye temperature: 468 K, from a mean speed of 3.55 km/s, which is over the single crystal's directions and weights the slowest waves most.", "Cahill's model gives 1.13 W/(m K) at 300 K for the conductivity that its lattice would have as a glass, which is roughly the least that it could have.", "In BEEF-vdW it is a metal, whose electrons carry and scatter heat, so Slack's estimate is left out."]}, "run_times": {"this_calculation": ["The learned potential PET-OMat, finite-difference Hessian to precondition DFT's relaxation, 6 runs (4 atoms): 7 to 9 s each on 4 vCPUs (Intel Xeon), summing to 50 s.", "VASP, BEEF-vdW relaxation in a fixed cell for the elastic constants, 6 runs (4 atoms, 8,400 k-points): from 26 min (3 steps) to 47 min (4 steps) on 16 vCPUs, summing to 4.1 h.", "Together these used 66 vCPU-hours."]}}